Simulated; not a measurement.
{"formula": "HgCd3S4", "space_group": "P-43m", "property": "point defect", "of": {"defect": "interstitial Cd"}, "method": {"name": "r²SCAN+rVV10 supercell at one k-point, searched from several starting structures in PBEsol, corrected for its size, and set against HSE06's band edges", "program": "VASP 6.6.1, with our DFT code for the band edges and the permittivity, and pydefect 0.10.1 for the correction", "known_error": "This sort of defect wasn't checked systematically, but donors' levels deeper than 0.1 eV were 0.4 eV from measured ones on average, and anion vacancies' 0.6 eV; formation energies were 0.5 eV off for Schottky and Frenkel pairs, nearly all in halides, and a like calculation of neutral oxygen vacancies was 0.8 eV off."}, "notes": ["Charges from +2 to 0 were calculated, in a supercell of 48 atoms whose images lie 10.2 Å apart. There, at one mean-value k-point, away from Γ, VASP relaxed six defect structures with PBEsol, and then, with r²SCAN+rVV10, the best at each charge that the defect held. A relaxation stops, often at its first step in the second functional, once it is predicted to gain under 4 meV more in the first or 8 meV in the second, and that gain is counted. One that runs out of steps may have up to 50 meV left. The size correction (after Kumagai and Oba) uses a static permittivity of 11.4.", "Only its likeliest places were calculated, so a lower one may have been missed. Only the nearest neighbours are listed, so longer bonds may be left out.", "The remaining notes are on the crystal's structure and ground state.", "Without spin–orbit coupling, a narrow gap in r²SCAN+rVV10 of a compound of Sb, Te, Hg or Tl can be too wide as well as too narrow."], "caution": "Some of these results are doubtful; see the notes after them.", "values": {"host_band_gap_eV": 1.66, "stable_charges": [2, 1, 0], "further_charges_may_be_stable": true, "transition_levels": [{"charges": "+2/+1", "above_valence_band_eV": 1.61, "below_conduction_band_eV": 0.06, "kind": "shallow donor"}, {"charges": "+1/0", "above_valence_band_eV": 1.65, "below_conduction_band_eV": 0.01, "kind": "shallow donor"}], "formation_energy_with_fermi_level_at_valence_band_top_eV": {"+2": -0.45, "+1": 1.15, "0": 2.8}, "formation_energy_with_fermi_level_in_mid_gap_eV": 1.21, "growth_for_these_energies": {"favours_the_defect": "most", "chemical_potentials_from_elements_at_0_K_eV": {"Cd": -1.09}, "in_equilibrium_with": ["the phases into which the crystal would decompose, in its place", "elemental Hg", "solid CdS from the Materials Project", "solid HgS from the Materials Project"]}, "opposite_growth": {"chemical_potentials_from_elements_at_0_K_eV": {"Cd": -1.57}, "in_equilibrium_with": ["the phases into which the crystal would decompose, in its place", "elemental S", "solid CdS from the Materials Project"], "adds_to_formation_energy_eV": 0.48}}, "structure": {"cell": {"a": 5.861}, "sites": [["Hg", "1a", 0, 0, 0], ["Cd", "3c", 0, 0.5, 0.5], ["S", "4e", 0.2518, 0.2518, 0.2518]], "relaxed_in": "r²SCAN+rVV10", "starting_structure": "a calculated one from the Alexandria database"}, "ground_state": {"method": "r²SCAN+rVV10", "program": "our DFT code", "energy_above_hull_meV_per_atom": 15, "magnetic_order": "none"}, "notes_on_the_results": {"notes": ["Aligned by the mean electrostatic potential, HSE06's valence-band top lies 0.36 eV below r²SCAN+rVV10's, and its conduction-band bottom 0.28 eV above r²SCAN+rVV10's, whose gap is 1.03 eV with the supercell's settings. These values leave out spin–orbit coupling, which hardly changes the ground state's gap. Unless it is said below, a deep level stays put while those edges move, so its depth changes by that edge's shift.", "The level (+2/+1) is shallow: no deeper state of its electron was found by a search that began in PBEsol, and a hydrogen-like model with a calculated band mass of 0.13 free-electron masses binds it by roughly 0.056 eV. The level (+1/0) is shallow: no deeper state of its electron was found by a search that began in PBEsol, and a hydrogen-like model with a calculated band mass of 0.13 free-electron masses binds it by roughly 0.014 eV.", "At a charge of +2, it has 4 S at 2.55 Å and 6 Cd at 3.10 Å.", "These energies put the crystal 15 meV per atom above its competing phases of other formulas, which is within the functional's error, so it is taken as level with them, which narrows the chemical potentials' range or fixes them. From its element at 0 K, whatever else that would form, it costs 1.09 eV less.", "No run was made at a negative charge, since the search stops where PBEsol shows no level of the defect's own for more electrons, so such a state isn't ruled out.", "With the Fermi level less than 0.23 eV above the valence-band top its energy is below zero, so it would form until it had pushed the Fermi level back."]}, "run_times": {"this_property": ["Our DFT code, r²SCAN single point, 2 runs (8 atoms): 5 s (54 k-points) and 10 s (256 k-points) on 4 vCPUs (AMD EPYC).", "Our DFT code, r²SCAN single point with band energies, 3 runs (8 atoms): from 6 s (5×5×5 k-mesh, bands at 4 k-points) to 8 s (54 k-points, bands at 19 k-points) on 4 vCPUs (AMD EPYC), summing to 21 s.", "Our DFT code, HSE06 single point (8 atoms, 5×5×5 k-mesh): 24 s on 16 vCPUs (AMD EPYC).", "Our DFT code, r²SCAN DFPT Γ-point phonons, permittivity and Born charges with their ground state (8 atoms, 108 k-points, 500-point k-mesh for the density and further k-points of its own for the field's response): 48 s on 16 vCPUs (AMD EPYC).", "pydefect, finite-size charge corrections, 6 runs: 2 s each on 4 vCPUs (Intel Xeon), summing to 12 s.", "Its runs, timed or not, include those on the perfect crystal, and any on an element, but not those behind its hull of competing phases."]}}